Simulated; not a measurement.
{"material": "amorphous Ge₄₀Se₆₀", "nominal_atomic_percent": {"Ge": 40.0, "Se": 60.0}, "how_its_cells_were_made": "A learned potential (a NEP) cooled 6 melts of about 100 atoms (starting temperature 1200 K) at 0.7 K/ps, under 0.3 GPa, and another, PET-MAD, annealed them. VASP, in r²SCAN+rVV10 without spin, then relaxed each glass's atoms and volume at 0 K. The melts were cooled under a load, which was chosen to bring six trial glasses near their measured densities. So fast a quench leaves more disorder than a real glass has, and the composition may really crystallise or unmix.", "cell": "Number 1 of 6. One cell's values scatter about the glass's.", "atoms_in_the_cell": {"Ge": 40, "Se": 60}, "structure": {"method": "A learned potential's quench, last relaxed in r²SCAN+rVV10 by our DFT code.", "cubic_cell_side_angstrom": 14.096, "positions_angstrom": {"Ge": [[7.82, 4.33, 1.89], [9.86, 0.08, 11.08], [6.12, 1.89, 7.51], [10.93, 10.32, 3.65], [6.4, 3.95, 9.83], [7.32, 7.34, 5.88], [7.26, 10.72, 7.78], [2.43, 7.97, 7.58], [8.58, 9.46, 13.54], [1.85, 3.14, 8.4], [7.91, 0.92, 4.45], [9.82, 3.62, 11.19], [12.77, 12.76, 4.01], [0.78, 13.32, 2.84], [2.09, 13.45, 13.5], [6.56, 10.92, 13.62], [13.67, 8.38, 1.53], [3.74, 5.47, 1.4], [4.54, 13.17, 2.67], [3.23, 9.99, 0.7], [1.49, 2.82, 12.5], [6.19, 7.63, 1.08], [2.35, 8.89, 9.84], [10.41, 7.36, 11.08], [13.04, 7.73, 4.79], [1.39, 5.98, 2.77], [2.76, 0.74, 7.49], [5.53, 7.62, 8.94], [10.18, 2.01, 0.44], [7.37, 13.58, 10.63], [0.42, 4.78, 6.23], [5.65, 12.86, 6.31], [2.27, 11.58, 7.71], [8.74, 10.85, 4.79], [10.43, 1.53, 4.25], [2.66, 2.12, 1.92], [10.24, 10.8, 10.71], [1.97, 5.1, 10.37], [9.45, 5.14, 4.42], [13.5, 8.99, 11.9]], "Se": [[2.51, 11.72, 2.97], [7.75, 12.73, 3.64], [0.07, 13.58, 0.61], [13.48, 5.15, 4.1], [5.46, 11.03, 1.67], [1.07, 13.28, 6.64], [10.57, 10.62, 13.09], [7.57, 3.0, 11.67], [1.05, 8.42, 3.45], [0.01, 10.03, 0.01], [13.54, 3.33, 7.73], [9.99, 5.22, 2.1], [10.66, 0.06, 13.37], [9.51, 11.24, 6.98], [14.07, 6.2, 0.8], [7.88, 11.13, 10.3], [6.48, 5.39, 0.19], [1.6, 1.23, 3.82], [10.78, 4.01, 13.34], [2.86, 9.88, 6.19], [8.32, 8.56, 1.63], [6.78, 9.55, 4.86], [4.33, 3.49, 2.79], [4.29, 6.57, 7.19], [7.9, 2.01, 1.29], [7.36, 3.94, 7.65], [11.51, 12.65, 10.15], [4.71, 7.31, 2.85], [3.02, 11.47, 12.75], [0.28, 7.02, 7.25], [0.88, 3.08, 0.7], [7.69, 0.11, 7.18], [4.61, 1.22, 5.74], [1.64, 7.61, 11.65], [12.1, 0.35, 5.53], [10.78, 1.94, 9.86], [3.89, 0.55, 0.55], [11.26, 12.2, 2.25], [5.58, 6.0, 10.7], [5.18, 8.72, 13.24], [10.6, 3.52, 5.66], [3.45, 4.03, 12.07], [4.64, 9.58, 9.97], [12.69, 10.69, 5.26], [14.03, 4.03, 11.28], [6.59, 13.16, 12.98], [11.47, 8.22, 2.54], [12.13, 7.05, 12.63], [11.04, 8.97, 9.43], [4.12, 12.94, 8.55], [2.6, 3.98, 6.12], [4.82, 2.18, 9.5], [9.99, 5.46, 9.7], [1.52, 0.61, 11.59], [7.73, 8.24, 8.27], [11.72, 1.84, 2.23], [9.81, 7.14, 5.62], [7.11, 4.65, 4.13], [8.24, 7.75, 11.95], [0.98, 10.8, 9.53]]}}, "density": {"method": "The volume that VASP's r²SCAN+rVV10 gave after the learned potential's quench.", "known_error": "It was about 4% under the measured density in 32 chalcogenide glasses and films.", "g_per_cm3": 4.53}, "thermal_conductivity": {"method": "Calculated by the harmonic theory of Allen and Feldman, in r²SCAN+rVV10 without spin, by our plane-wave PAW DFT code. That relaxed the cell's atoms again at its volume, to 0.003 eV/Å, and found its force constants by perturbation theory, at 300 eV and Γ. They were interpolated to 4×4×4 wavevectors, with the long-ranged forces of the Born charges. A mode's diffusivity sums its couplings to the others by the heat flux, and we gave that sum's delta function a Gaussian's standard deviation of 0.41 meV, which is four spacings of the lower half of the modes. The modes have Bose–Einstein statistics, and the structure is frozen at every temperature. Anharmonicity, the long free paths of sound waves, any electrons' heat and a film's interfaces are left out.", "known_error": "It usually reads low, and it failed its check on changes. For about 35 chalcogenide glasses and films at room temperature, it gave a median of about 0.75 of the measured value, and 0.6 to 1.15 for eight in ten. Most bulk selenides read about 0.7, as did Ge₂Sb₂Te₅, the best-measured film, while one laboratory's films and two Te-rich glasses mostly read high. It followed the changes among bulk Ge–Ga–Se glasses, but among like tellurides it did worse than assuming none. Other temperatures are unchecked, and many such glasses soften or crystallise below 600 K.", "at_300_k_w_per_m_k": 0.177, "along_x_y_and_z_at_300_k_w_per_m_k": [0.147, 0.242, 0.142], "by_temperature_w_per_m_k": {"100 K": 0.156, "150 K": 0.168, "200 K": 0.173, "250 K": 0.175, "300 K": 0.177, "400 K": 0.178, "500 K": 0.179, "600 K": 0.18}}, "dielectric_response": {"method": "Perturbation theory in r²SCAN+rVV10 by our DFT code, on one shifted k-point, with the ions' part from the harmonic modes at Γ. One soft mode can dominate that part in a cell.", "known_error": "These weren't checked against measurements, and defect levels in a quenched cell's gap can inflate them. In 99 chalcogenide cells the electronic constant was a median 6% above that of a method in VASP, and the static one 9%.", "electronic_dielectric_constant": 8.01, "static_dielectric_constant": 14.8, "mean_born_charges_e": {"Ge": 2.28, "Se": -1.52}}, "run_times": ["r²SCAN+rVV10 relaxation, perturbation theory with a field and Allen–Feldman sums in our DFT code (100 atoms): 927 s on 16 vCPUs (AMD EPYC)."]}